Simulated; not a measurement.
{"formula": "Ti3Pt2Ga3", "space_group": "P-62m", "property": "Bader charges", "method": {"name": "r²SCAN, with Bader's analysis of the density", "program": "our DFT code", "known_error": "In our tests on over 100 crystals, our DFT code's and VASP's mean charges of an element differed by 0.01 e in the median, and by about 0.3 e at most, in perchlorates, where our DFT code's match a calculation with all the electrons."}, "notes": ["A Bader charge is not an oxidation state: in a salt it's usually smaller, and in an alloy it also counts how the atoms share the space.", "Our own script averages the atoms' charges, and gives any maximum of the density on a bond between two like atoms of a non-metal or metalloid to those atoms.", "Electrons between the atoms, as in an electride, count as an atom's unless the density has a maximum there.", "The values leave out spin–orbit coupling.", "The remaining notes are on the crystal's structure and ground state.", "r²SCAN can give a metal moments that are too large, or that the real one lacks, and can choose the wrong order."], "caution": "The crystal's structure or ground state is in some doubt; see the notes after the results.", "values": {"mean_charges_e": {"Ti": 1.4, "Pt": -1.59, "Ga": -0.34}, "mean_basin_volumes_Å3": {"Ti": 10.2, "Pt": 21.9, "Ga": 17.9}}, "structure": {"cell": {"a": 7.159, "c": 2.885}, "sites": [["Ti", "3f", 0.3813, 0, 0], ["Pt", "2d", "1/3", "2/3", 0.5], ["Ga", "3g", 0.7642, 0, 0.5]], "relaxed_in": "r²SCAN", "starting_structure": "a calculated one from the Alexandria database"}, "ground_state": {"method": "r²SCAN", "program": "our DFT code", "energy_above_hull_meV_per_atom": 84, "magnetic_order": "ferrimagnetic", "kind_of_order_is_decided_in_this_method": false}, "notes_on_the_results": {"notes": ["The remaining notes are on the crystal's structure and ground state.", "The magnetic order is undecided, since most of the net moment is that of Ti spins, alone or in chains or layers, on which the other spins' couplings largely cancel, and no order was obtained that differs only in that these alternate.", "In its magnetic order, a distortion shifts atoms by up to 0.01 Å, which is averaged out in the structure that is given."]}, "run_times": {"this_property": ["Our DFT code, r²SCAN single point with Bader charges (8 atoms, 833 k-points, spin-polarised): 55 s on 16 vCPUs (AMD EPYC)."]}}